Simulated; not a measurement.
{"title": "SiH₃Cl(g) → SiH₃* + Cl*, at neighbouring atoms of two dimers in one row (bare Ge and bare Ge) on otherwise H-covered Si(001)-2×1", "sort": "dissociative adsorption", "process": "epitaxy on Si from the vapour, or its doping, pretreatment or contamination", "equation": "SiH₃Cl(g) → SiH₃* + Cl*", "surface": "H-covered Si(001)-2×1: rows of dimers, eight to a cell. Each dangling bond bears H, except at the reacting site. The site is neighbouring atoms of two dimers in one row (Ge and Ge), which are bare. What it costs to uncover a site isn't counted. In the equation, * marks a group on the surface.", "molecules": ["chlorosilane"], "series": [{"series": "dissociative adsorption, as the reaction changes (crystal: Si; face: (001)-2×1; cover of the other sites: H; at neighbouring atoms of two dimers in one row (bare Ge and bare Ge))", "what_changes": "the reaction", "here": "SiH₃Cl(g) → SiH₃* + Cl*"}, {"series": "dissociative adsorption, as the site's atoms change (reaction: SiH₃Cl(g) → SiH₃* + Cl*; crystal: Si; face: (001)-2×1; cover of the other sites: H; site: neighbouring atoms of two dimers in one row)", "what_changes": "the site's atoms", "here": "at neighbouring atoms of two dimers in one row (bare Ge and bare Ge)"}, {"series": "dissociative adsorption, as the site changes (reaction: SiH₃Cl(g) → SiH₃* + Cl*; crystal: Si; face: (001)-2×1; cover of the other sites: H; site's atoms: Ge and Ge)", "what_changes": "the site", "here": "at neighbouring atoms of two dimers in one row (bare Ge and bare Ge)"}], "method": {"slab": "The slab has 7 atomic layers, and was built at the bulk's r²SCAN+rVV10 lattice constants. Its lowest two layers are held, as is the underside's ending of H. The top's reconstruction and cover were chosen, and weren't tested against others. For this record DFT relaxed all but the 64 held atoms of the slab's 158 (Ge₂Si₁₁₀H₄₆), in a periodic cell of 15.37 by 15.37 Å at 90° (2.36 nm²) that is 27.5 Å high.", "dft": "Plane-wave PAW DFT in our DFT code, with a cutoff of 510 eV (around which the plane waves fade out), the single k-point (0.25, 0.25), Gaussian smearing of 0.02 eV and a dipole correction. Each gas is one molecule in a box, at the same cutoff. Structures were converged on r²SCAN+rVV10's own forces, to 0.03 eV/Å unless a doubt says otherwise, by our optimiser, in which a learned potential only chooses the next point. Each energy is then a single point with a search for lower electronic states, magnetic ones included. The values in HSE06-D3(BJ), rev-vdW-DF2 and RPBE are such single points on r²SCAN+rVV10's structures, and not those methods' own minima or saddles. RPBE has no dispersion term, so can put a state that dispersion binds, as it does a large adsorbed molecule, far too high.", "search": "Paths were searched with the potential PET-MAD (PET-MAD-S 1.6, learned from r²SCAN without spin), with D3(BJ) added. From 2 choices of reacting atoms it relaxed 117 poses with the bonds half made, tried to climb from 12 of them to saddles, and drove the bonds from 10 other starts, and found 12 paths, repeats included. DFT puts this surface lowest with opposed spins on its two bare atoms, but the potential knows no spin and searched on the closed shell's structure, so a radical's route could have been missed. 3 of the lowest paths were then tried in DFT. The record gives one that runs downhill from the gas if there is one, and otherwise the lowest, preferring those without side reactions. Each saddle has a negative curvature in DFT, and was followed down on both sides. A lower path, or another reaction altogether, may exist. Any barrier between the gas and the path's start wasn't searched for in DFT.", "zero_point_terms": "They are harmonic, from the vibrations of 14 atoms at and around the reacting bonds, with all the others held. Each is for r²SCAN+rVV10's own states, and needn't suit a method whose value is between others."}, "known_errors": ["This sort of step missed our check against measurements. Against 3 measured activation energies of hydrides' and HCl's sticking on Si(001) and Ge(001), with zero-point terms added and the lowest of our mechanisms for each, r²SCAN+rVV10 was off by 0.33 eV on average (98% of their mean size), and too low in each. On the same structures the error was 0.26 eV (77%) in HSE06-D3(BJ), 0.21 eV (62%) in rev-vdW-DF2, 0.19 eV (57%) in RPBE. An apparent activation energy of sticking is only a rough measure of the saddle's energy from the gas.", "In 94 random steps of this kind, a second search with two to four times the tries found a path more than 0.1 eV lower, or one with no barrier, in 6, where barriers averaged 1.0 eV. Six slower ones hadn't ended, and neither search can find a mechanism that wasn't among its routes.", "On our structures, mostly of non-metals, VASP's single points repeated 133 of r²SCAN+rVV10's barriers to 0.008 eV on average (1% of their mean size), and 159 reaction energies to 0.012 eV (1%). A finer k-mesh moved such values by under 0.01 eV on average (under 1%), and by 0.17 eV at most.", "Energies are electronic ones, extrapolated to no smearing, with no zero-point, thermal or entropy terms and no spin–orbit coupling. They hold for this slab and coverage, and the slab's size wasn't varied for this case."], "reacting_bonds": {"site_and_mechanism": "SiH₃ goes to a surface Ge atom and Cl to the other", "bonds_to_form": ["Si159–Ge15", "Cl160–Ge11"], "bonds_to_break": ["Si159–Cl160"]}, "outcome": "One saddle was found on the path.", "values": [{"quantity": "barrier", "definition": "The energy of the saddle less that of the path's start.", "eV": {"r²SCAN+rVV10": 0.1, "HSE06-D3(BJ)": 0.08, "rev-vdW-DF2": 0.11, "RPBE": 0.17}, "agreement": "The slab's 3 methods with dispersion span 0.03 eV.", "zero_point_term_to_add_eV": {"r²SCAN+rVV10": 0.01}}, {"quantity": "saddle's energy from the gas", "definition": "The energy of the saddle less that of the reactants apart. It's negative where the saddle lies below the gas's level.", "eV": {"r²SCAN+rVV10": -0.26, "HSE06-D3(BJ)": -0.45, "rev-vdW-DF2": -0.42, "RPBE": 0.23}, "agreement": "The slab's 3 methods with dispersion agree on the sign, and span 0.19 eV, or 73% of r²SCAN+rVV10's value. RPBE, without dispersion, has the opposite sign to r²SCAN+rVV10.", "zero_point_term_to_add_eV": {"r²SCAN+rVV10": 0.02}}, {"quantity": "reverse barrier", "definition": "The energy of the saddle less that of the path's end.", "eV": {"r²SCAN+rVV10": 1.65, "HSE06-D3(BJ)": 1.66, "rev-vdW-DF2": 1.42, "RPBE": 1.56}, "agreement": "The slab's 3 methods with dispersion span 0.24 eV, or 15% of r²SCAN+rVV10's value.", "zero_point_term_to_add_eV": {"r²SCAN+rVV10": 0.0}}, {"quantity": "largest rise", "definition": "Each method's own largest rise from one state to a later one, between the reactants and the products, among the states that it calculated. In r²SCAN+rVV10 it's from the path's start to the saddle.", "eV": {"r²SCAN+rVV10": 0.1, "HSE06-D3(BJ)": 0.08, "rev-vdW-DF2": 0.11, "RPBE": 0.23}, "agreement": "The slab's 3 methods with dispersion span 0.03 eV.", "zero_point_term_to_add_eV": {"r²SCAN+rVV10": 0.01}}, {"quantity": "adsorption energy", "definition": "The energy of the path's start less that of the reactants apart. It's negative where the gas binds, before it reacts. Only places near the reacting sites were searched.", "eV": {"r²SCAN+rVV10": -0.36, "HSE06-D3(BJ)": -0.53, "rev-vdW-DF2": -0.53, "RPBE": 0.06}, "agreement": "The slab's 3 methods with dispersion agree on the sign, and span 0.17 eV, or 47% of r²SCAN+rVV10's value. RPBE, without dispersion, has the opposite sign to r²SCAN+rVV10.", "zero_point_term_to_add_eV": {"r²SCAN+rVV10": 0.01}}, {"quantity": "reaction energy", "definition": "The energy of the path's end less that of the reactants apart. It's negative where the step releases energy. The product is the minimum in which this path ends, and may not be the lowest.", "eV": {"r²SCAN+rVV10": -1.91, "HSE06-D3(BJ)": -2.11, "rev-vdW-DF2": -1.84, "RPBE": -1.33}, "agreement": "The slab's 3 methods with dispersion agree on the sign, and span 0.27 eV, or 14% of r²SCAN+rVV10's value. RPBE, without dispersion, has the same sign as r²SCAN+rVV10.", "zero_point_term_to_add_eV": {"r²SCAN+rVV10": 0.01}}], "rate_constants": {"about": "log₁₀ of rates in s⁻¹ over one saddle at one site, by harmonic transition-state theory. Each takes its method's energies, and r²SCAN+rVV10's quantum vibrations of the atoms that the zero-point terms cover, with those under 50 cm⁻¹ raised to that. The spread is that of the methods with dispersion. It isn't the whole error, since tunnelling, other paths, anharmonic motion and the other atoms' entropy are left out. None is given where a barrier is too low for the theory, or from a molecule that the method binds by under 3kT. They haven't been checked against measurements, and aren't rates of growth or etching.", "tables": [{"of": "From the gas over the saddle. It's for a free site and an ideal gas at 1 Torr, and holds while adsorbed molecules mostly desorb again. None is given where they would mostly fill the site.", "rates": [{"celsius": 400, "log10_per_second": {"r²SCAN+rVV10": 3.2, "HSE06-D3(BJ)": 4.6, "rev-vdW-DF2": 4.4, "RPBE": -0.5}, "spread_in_decades": 1.4}, {"celsius": 600, "log10_per_second": {"r²SCAN+rVV10": 3.0, "HSE06-D3(BJ)": 4.0, "rev-vdW-DF2": 3.9, "RPBE": 0.1}, "spread_in_decades": 1.0}, {"celsius": 800, "log10_per_second": {"r²SCAN+rVV10": 2.9, "HSE06-D3(BJ)": 3.7, "rev-vdW-DF2": 3.6, "RPBE": 0.5}, "spread_in_decades": 0.8}, {"celsius": 1000, "log10_per_second": {"r²SCAN+rVV10": 2.8, "HSE06-D3(BJ)": 3.5, "rev-vdW-DF2": 3.4, "RPBE": 0.9}, "spread_in_decades": 0.7}]}, {"of": "From the path's start over the saddle. The molecule can desorb instead, so this doesn't rank gases by how readily they react.", "rates": [{"celsius": 400, "log10_per_second": {"r²SCAN+rVV10": 11.0, "HSE06-D3(BJ)": 11.1, "rev-vdW-DF2": 11.0, "RPBE": null}, "spread_in_decades": 0.1}, {"celsius": 600, "log10_per_second": {"r²SCAN+rVV10": 11.2, "HSE06-D3(BJ)": 11.3, "rev-vdW-DF2": 11.1, "RPBE": null}, "spread_in_decades": 0.2}, {"celsius": 800, "log10_per_second": {"r²SCAN+rVV10": 11.3, "HSE06-D3(BJ)": 11.4, "rev-vdW-DF2": 11.3, "RPBE": null}, "spread_in_decades": 0.1}, {"celsius": 1000, "log10_per_second": {"r²SCAN+rVV10": 11.4, "HSE06-D3(BJ)": 11.4, "rev-vdW-DF2": 11.3, "RPBE": null}, "spread_in_decades": 0.1}]}, {"of": "Backwards from the path's end over the saddle.", "rates": [{"celsius": 400, "log10_per_second": {"r²SCAN+rVV10": -0.1, "HSE06-D3(BJ)": -0.2, "rev-vdW-DF2": 1.6, "RPBE": 0.6}, "spread_in_decades": 1.8}, {"celsius": 600, "log10_per_second": {"r²SCAN+rVV10": 2.8, "HSE06-D3(BJ)": 2.7, "rev-vdW-DF2": 4.1, "RPBE": 3.2}, "spread_in_decades": 1.4}, {"celsius": 800, "log10_per_second": {"r²SCAN+rVV10": 4.5, "HSE06-D3(BJ)": 4.5, "rev-vdW-DF2": 5.6, "RPBE": 4.9}, "spread_in_decades": 1.1}, {"celsius": 1000, "log10_per_second": {"r²SCAN+rVV10": 5.7, "HSE06-D3(BJ)": 5.7, "rev-vdW-DF2": 6.6, "RPBE": 6.1}, "spread_in_decades": 0.9}]}]}, "states": {"about": "All of these are r²SCAN+rVV10's, unless a key names another method. An atom's number is its place in the cell, and a bonded neighbour is any atom within about 1.3 times the sum of the covalent radii, which at a saddle can be a mere contact. Energies count from the surface before the step, with any arriving gas far away. An imaginary wavenumber is from DFT's curvature along a direction that the optimiser's model gave, so its size is a lower limit. Stiff vibrations are the harmonic ones above 1300 cm⁻¹, of the atoms around the reacting bonds alone. Bader's charges are left out where their basins were doubtful, and on a slab with covalent bonds between like atoms, where their signs can mislead. Löwdin's are on another scale, and are too positive by the electrons that their orbitals miss, as their mean shows. Atoms' moments are Hirshfeld's. A slab's gap and edges are those of the whole thin slab at its k-points, surface states and underside included, so they aren't the material's own. Those points omit Γ, so they can overstate even the slab's gap, and serve only to compare states. Where a molecule has no bound empty level, its LUMO is a state of its box. The dipole is the whole cell's, and is positive where its positive end is on top.", "in_order": [{"state": "the surface before the step", "is": "a minimum", "stiff_vibrations_per_cm": [2158, 2161], "bonded_neighbours_Å": {"Ge11": "Si27 2.38, Si23 2.39, Si12 2.46", "Ge15": "Si27 2.38, Si31 2.39, Si16 2.45"}, "loewdin_charges_e": {"Ge11": -0.05, "Ge15": -0.05, "mean of all atoms": 0.04}, "moments_muB": {"cell": 0.0, "Ge15": -0.51, "Ge11": 0.51}, "gap_eV": {"r²SCAN+rVV10": 1.06, "HSE06-D3(BJ)": 1.41}, "band_edges_from_the_vacuum_eV": {"r²SCAN+rVV10": {"highest_filled": -5.12, "lowest_empty": -4.06}, "HSE06-D3(BJ)": {"highest_filled": -5.27, "lowest_empty": -3.87}}, "dipole_e_Å": 0.19}, {"state": "the arriving gas", "is": "a molecule of SiH₃Cl", "lengths_Å": {"Si159–Cl160": 2.05}, "stiff_vibrations_per_cm": [2246, 2255, 2256], "bonded_neighbours_Å": {"Si159": "H162 1.48, H161 1.48, H163 1.48, Cl160 2.05", "Cl160": "Si159 2.05"}, "loewdin_charges_e": {"Si159": 0.8, "Cl160": -0.26, "mean of all atoms": 0.06}, "homo_lumo_gap_eV": {"r²SCAN+rVV10": 7.31, "HSE06-D3(BJ)": 7.88}}, {"state": "the path's start", "is": "a minimum", "energy_eV": -0.36, "lengths_Å": {"Si159–Ge15": 3.48, "Cl160–Ge11": 3.76, "Si159–Cl160": 2.07}, "stiff_vibrations_per_cm": [2147, 2166, 2167, 2238, 2255], "bonded_neighbours_Å": {"Ge11": "Si27 2.35, Si23 2.37, Si12 2.44", "Ge15": "Si27 2.40, Si31 2.44, Si16 2.50", "Si159": "H163 1.48, H162 1.48, H161 1.49, Cl160 2.07", "Cl160": "Si159 2.07"}, "loewdin_charges_e": {"Ge11": 0.1, "Ge15": -0.2, "Si159": 0.74, "Cl160": -0.27, "mean of all atoms": 0.04}, "gap_eV": {"r²SCAN+rVV10": 1.01, "HSE06-D3(BJ)": 1.3}, "dipole_e_Å": 0.12}, {"state": "the saddle", "is": "a saddle", "energy_eV": -0.26, "lengths_Å": {"Si159–Ge15": 3.01, "Cl160–Ge11": 2.75, "Si159–Cl160": 2.18}, "angles_deg": {"Cl160–Si159–Ge15": 137, "Si159–Cl160–Ge11": 80}, "imaginary_wavenumber_per_cm": 103, "stiff_vibrations_per_cm": [2138, 2166, 2227, 2257, 2279], "bonded_neighbours_Å": {"Ge11": "Si23 2.36, Si27 2.39, Si12 2.45, Cl160 2.75", "Ge15": "Si31 2.43, Si27 2.44, Si16 2.50", "Si159": "H162 1.47, H161 1.47, H163 1.48, Cl160 2.18", "Cl160": "Si159 2.18, Ge11 2.75"}, "loewdin_charges_e": {"Ge11": 0.15, "Ge15": -0.23, "Si159": 0.7, "Cl160": -0.22, "mean of all atoms": 0.04}, "gap_eV": {"r²SCAN+rVV10": 1.36, "HSE06-D3(BJ)": 1.73}, "dipole_e_Å": 0.24}, {"state": "the path's end", "is": "a minimum", "energy_eV": -1.91, "lengths_Å": {"Si159–Ge15": 2.38, "Cl160–Ge11": 2.2, "Si159–Cl160": 3.84}, "stiff_vibrations_per_cm": [2156, 2171, 2205, 2222, 2236], "bonded_neighbours_Å": {"Ge11": "Cl160 2.20, Si27 2.39, Si23 2.39, Si12 2.45", "Ge15": "Si159 2.38, Si27 2.39, Si31 2.40, Si16 2.45", "Si159": "H161 1.48, H162 1.48, H163 1.49, Ge15 2.38", "Cl160": "Ge11 2.20"}, "loewdin_charges_e": {"Ge11": 0.25, "Ge15": -0.1, "Si159": 0.45, "Cl160": -0.28, "mean of all atoms": 0.04}, "gap_eV": {"r²SCAN+rVV10": 1.98, "HSE06-D3(BJ)": 2.44}, "dipole_e_Å": 0.02}]}, "structures": {"about": "Positions in Å of the reacting groups and the atoms that hold them, with the vacuum along +z. The slab is periodic in its plane, so two bonded atoms may be printed a cell apart. The minima and saddles are r²SCAN+rVV10's.", "the path's start": "Ge11 8.48 7.75 14.66; Si12 10.90 7.70 14.95; Ge15 8.31 11.54 15.28; Si16 10.79 11.54 15.02; Si23 7.76 5.69 13.73; Si27 7.76 9.78 13.74; Si31 7.80 13.42 13.81; Si159 6.91 9.08 17.31; Cl160 6.51 7.11 17.80; H161 8.33 9.11 16.84; H162 5.98 9.47 16.24; H163 6.73 9.89 18.54", "the saddle": "Ge11 8.46 7.70 14.71; Si12 10.90 7.69 14.97; Ge15 8.29 11.62 15.32; Si16 10.77 11.55 15.03; Si23 7.77 5.68 13.70; Si27 7.77 9.80 13.79; Si31 7.80 13.44 13.79; Si159 7.57 9.42 17.25; Cl160 7.53 7.24 17.26; H161 8.97 9.52 16.79; H162 6.37 9.64 16.43; H163 7.40 9.86 18.66", "the path's end": "Ge11 8.41 7.68 14.94; Si12 10.87 7.68 15.00; Ge15 8.39 11.54 15.07; Si16 10.84 11.54 15.00; Si23 7.78 5.71 13.75; Si27 7.78 9.64 13.74; Si31 7.79 13.47 13.77; Si159 7.54 11.52 17.29; Cl160 7.57 7.69 16.97; H161 8.42 10.69 18.15; H162 6.16 10.99 17.30; H163 7.54 12.92 17.80"}, "run_times": ["relaxations with the learned potential PET-MAD and D3(BJ) (158 atoms): 22 s on 8 vCPUs (Intel Xeon).", "r²SCAN+rVV10 relaxation in our DFT code, with the learned potential PET-MAD choosing the steps, 7 runs (158 to 163 atoms): 63 to 356 s each on 16 vCPUs (AMD EPYC).", "r²SCAN+rVV10 single point in our DFT code, with a search for lower electronic states, 10 runs (158 to 163 atoms): 145 to 433 s each on 16 vCPUs (AMD EPYC, Intel Xeon).", "search for the step's paths with the learned potential PET-MAD and D3(BJ) (163 atoms): 3,852 s on 16 vCPUs (Intel Xeon).", "r²SCAN+rVV10 relaxation of a molecule in our DFT code, with the learned potential PET-MAD choosing the steps (5 atoms): 15 s on 8 vCPUs (AMD EPYC).", "r²SCAN+rVV10 single point of a molecule in our DFT code, with a search for lower electronic states (5 atoms): 17 s on 8 vCPUs (AMD EPYC).", "r²SCAN+rVV10 search for saddles and their ends in our DFT code, with the learned potential PET-MAD choosing the steps (163 atoms): 3,421 s on 16 vCPUs (AMD EPYC).", "rev-vdW-DF2 single point of a molecule in our DFT code, with a search for lower electronic states (5 atoms): 19 s on 8 vCPUs (AMD EPYC).", "RPBE single point of a molecule in our DFT code, with a search for lower electronic states (5 atoms): 10 s on 8 vCPUs (AMD EPYC).", "HSE06-D3(BJ) single point of a molecule in our DFT code, with a search for lower electronic states (5 atoms): 18 s on 8 vCPUs (AMD EPYC).", "rev-vdW-DF2 single point in our DFT code, with a search for lower electronic states (158 atoms): 190 s on 16 vCPUs (AMD EPYC).", "RPBE single point in our DFT code, with a search for lower electronic states (158 atoms): 163 s on 16 vCPUs (AMD EPYC).", "HSE06-D3(BJ) single point in our DFT code, with a search for lower electronic states (158 atoms): 21 s on one H200.", "rev-vdW-DF2 single points on 3 structures in our DFT code, with a search for lower electronic states (163 atoms): 650 s on 16 vCPUs (Intel Xeon).", "RPBE single points on 3 structures in our DFT code, with a search for lower electronic states (163 atoms): 244 s on 16 vCPUs (Intel Xeon).", "HSE06-D3(BJ) single points on 3 structures in our DFT code, with a search for lower electronic states (163 atoms): 85 s on one H100.", "r²SCAN+rVV10 force constants by finite differences in our DFT code, 4 runs (158 to 163 atoms): 1,503 to 3,189 s each on 16 vCPUs (AMD EPYC, Intel Xeon).", "r²SCAN+rVV10 force constants by finite differences in our DFT code (5 atoms): 81 s on 8 vCPUs (AMD EPYC)."]}